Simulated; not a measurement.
{"formula": "BaSr2Pt7B2", "space_group": "R-3m", "property": "plasma frequency and Fermi velocity", "method": {"name": "r²SCAN", "program": "The DFT code and BoltzTraP2 26.3.1", "known_error": "In our tests on 28 metals, its plasma frequencies missed the measured ones by 13% in the median and were mostly too high, most of all in the magnets Fe and FeSn, at 1.7 and 2.6 times the measured."}, "notes": ["BoltzTraP2 interpolated the bands from 826 irreducible k-points. The sums over the Fermi surface are at 300 K, without spin–orbit coupling. The plasma frequency is Drude's, unscreened. All electrons are taken to have one mean free path λ, which isn't calculated. Correlations that make electrons heavier are left out."], "values": {"plasma_frequency_eV": 3.06, "rms_fermi_velocity_1e5_m_per_s": 5.46, "resistivity_times_mean_free_path_1e-16_ohm_m2": 30.0, "lowest_plasma_frequency_eV": 2.57, "highest_plasma_frequency_eV": 3.85, "resistivity_times_mean_free_path_along_best_axis_1e-16_ohm_m2": 20.8, "resistivity_times_mean_free_path_along_worst_axis_1e-16_ohm_m2": 38.4}, "structure": {"cell": {"a": 5.66, "c": 23.115}, "sites": [["Ba", "3a", 0, 0, 0], ["Sr", "6c", 0, 0, 0.1448], ["Pt", "3b", 0, 0, 0.5], ["Pt", "18h", 0.1645, 0.8355, 0.3983], ["B", "6c", 0, 0, 0.3298]], "relaxed_in": "r²SCAN", "starting_structure": "a calculated one from the Open Quantum Materials Database"}, "ground_state": {"method": "r²SCAN", "program": "dft", "energy_above_hull_meV_per_atom": 46, "magnetic_order": "none"}, "notes_on_the_results": {"notes": ["The plasma frequency is 2.57 eV in the ab plane and 3.85 along c, with a root mean square of 3.06. On their own k-mesh, these sums have 0.21 states per eV and atom at the Fermi level.", "The resistivity times λ is 38.4 × 10⁻¹⁶ Ω m² in the ab plane and 20.8 along c, with a harmonic mean of 30.0."]}, "run_times": {"this_property": ["r²SCAN single point with band energies (12 atoms, 196 k-points, bands at 40 k-points): 21 s on 4 vCPUs (AMD EPYC).", "r²SCAN single point with band energies, 4 runs (12 atoms, 196 k-points): from 13 s (bands at 132 k-points) to 35 s (bands at 826 k-points) on 16 vCPUs (AMD EPYC), summing to 1.7 min.", "BoltzTraP2, band interpolation and Boltzmann transport, 3 runs (12 atoms, 6 bands): from 3 s (40 irreducible k-points) to 6 s (826 irreducible k-points) on 4 vCPUs (Intel Xeon), summing to 13 s.", "Together these used 29 vCPU-minutes."]}}